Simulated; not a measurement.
{"formula": "SiC", "space_group": "R3m", "property": "lattice thermal conductivity", "of": {"temperature_K": 300}, "method": {"name": "the phonons' Boltzmann equation with three-phonon, four-phonon and isotope scattering, and wave-like tunnelling between branches, on forces from r²SCAN", "program": "The DFT code, phono3py 4.13 and FourPhonon 1.3, with our own scripts for the force constants", "known_error": "In our test of r²SCAN near 300 K on 44 crystals that are bonded in three dimensions, it lay typically 13% above single crystals' measured values and 50% above polycrystals', and one in ten was off by a factor of 2."}, "notes": ["The conductivity is a mean over directions, for the perfect lattice as it is at 0 K, whether or not that survives to this temperature.", "The force constants were fitted to the forces in 64 randomly displaced supercells, with Born charges found by perturbation theory with r²SCAN.", "The strongest bonds set the cubic forces' share, which says little of a loosely held atom.", "The carriers' medians are weighted by the heat that each mode carries, and that of the free path needn't be the product of the other two. These medians follow whichever modes still carry the heat, so more scattering can raise them.", "Branches are counted from the lowest at each wavevector.", "The phonons' mesh has 243 wavevectors, and a listed mode's share of the heat is that of all its equivalent wavevectors together. The modes nearest Γ also stand for the longer waves that the mesh misses, so their shares, and those of the lowest frequencies, depend on the mesh.", "Tunnelling between branches is in the conductivity, and is left out of the shares of the heat and of the medians.", "The grains' walls are taken to scatter every phonon. The values by axis within one grain include tunnelling.", "An element's sites are numbered in the order in which the structure lists them.", "Wavevectors q are in the reciprocal axes of the conventional cell.", "The remaining notes are on the crystal's structure and ground state.", "The gap in r²SCAN is typically 20 to 30% too narrow, by our tests."], "structure": {"cell": {"a": 3.078, "c": 83.093}, "sites": [["Si", "3a", 0, 0, 0], ["Si", "3a", 0, 0, 0.0606], ["Si", "3a", 0, 0, 0.1213], ["Si", "3a", 0, 0, 0.2424], ["Si", "3a", 0, 0, 0.3031], ["Si", "3a", 0, 0, 0.4243], ["Si", "3a", 0, 0, 0.5152], ["Si", "3a", 0, 0, 0.6061], ["Si", "3a", 0, 0, 0.697], ["Si", "3a", 0, 0, 0.8182], ["Si", "3a", 0, 0, 0.8788], ["C", "3a", 0, 0, 0.0227], ["C", "3a", 0, 0, 0.0833], ["C", "3a", 0, 0, 0.144], ["C", "3a", 0, 0, 0.2652], ["C", "3a", 0, 0, 0.3258], ["C", "3a", 0, 0, 0.4471], ["C", "3a", 0, 0, 0.538], ["C", "3a", 0, 0, 0.6289], ["C", "3a", 0, 0, 0.7198], ["C", "3a", 0, 0, 0.8409], ["C", "3a", 0, 0, 0.9016]], "relaxed_in": "r²SCAN", "starting_structure": "a calculated one from the Materials Project"}, "values": {"conductivity_W_per_m_K": 350, "conductivity_by_axis_W_per_m_K": {"a": 360, "b": 360, "c": 310}, "isotopically_pure_conductivity_W_per_m_K": 390, "conductivity_in_100_nm_grains_W_per_m_K": 86, "conductivity_by_axis_within_one_100_nm_grain_W_per_m_K": {"a": 96, "b": 96, "c": 66}, "frequency_below_which_heat_is_carried_in_100_nm_grains_cm-1": {"50%": 299, "90%": 460}, "percent_of_heat_by_the_lowest_three_branches_in_100_nm_grains": 16, "lattice_thermal_diffusivity_mm2_per_s": 160, "isochoric_heat_capacity_MJ_per_m3_K": 2.14, "heat_carriers": {"median_free_path_nm": 520, "median_speed_km_per_s": 7.0, "median_lifetime_ps": 64, "percent_of_heat_capacity_that_carries_half_the_heat": 1.9}, "frequency_below_which_heat_is_carried_cm-1": {"50%": 186, "90%": 361}, "percent_of_heat_by_frequency_cm-1": {"0 to 150": 32, "150 to 200": 25, "200 to 250": 10, "250 to 300": 13, "300 to 350": 9, "350 to 400": 5, "400 to 450": 3, "over 450": 4}, "percent_of_heat_by_branch": {"1": 13, "2": 11, "3": 8, "4": 9, "5": 6, "6": 4, "7 to 66": 48}, "modes_that_carry_the_most_heat": [{"branch": 7, "at": "q = (1/9, 0, 0)", "equivalent_wavevectors": 6, "frequency_cm-1": 175, "speed_km_per_s": 12, "lifetime_ps": 120, "percent_of_heat": 5.2}, {"branch": 8, "at": "q = (1/9, 0, 1)", "equivalent_wavevectors": 6, "frequency_cm-1": 181, "speed_km_per_s": 12, "lifetime_ps": 86, "percent_of_heat": 3.2}, {"branch": 1, "at": "q = (0, 1/9, 1)", "equivalent_wavevectors": 6, "frequency_cm-1": 108, "speed_km_per_s": 7.4, "lifetime_ps": 150, "percent_of_heat": 2.5}, {"branch": 1, "at": "q = (1/9, 0, 1)", "equivalent_wavevectors": 6, "frequency_cm-1": 107, "speed_km_per_s": 7.2, "lifetime_ps": 160, "percent_of_heat": 2.5}, {"branch": 1, "at": "q = (1/9, 0, 0)", "equivalent_wavevectors": 6, "frequency_cm-1": 100, "speed_km_per_s": 7.0, "lifetime_ps": 130, "percent_of_heat": 2.2}, {"branch": 2, "at": "q = (1/9, 0, 0)", "equivalent_wavevectors": 6, "frequency_cm-1": 106, "speed_km_per_s": 7.0, "lifetime_ps": 140, "percent_of_heat": 2.2}, {"branch": 2, "at": "q = (1/9, 0, 1)", "equivalent_wavevectors": 6, "frequency_cm-1": 109, "speed_km_per_s": 7.0, "lifetime_ps": 150, "percent_of_heat": 2.1}, {"branch": 2, "at": "q = (0, 1/9, 1)", "equivalent_wavevectors": 6, "frequency_cm-1": 111, "speed_km_per_s": 7.0, "lifetime_ps": 140, "percent_of_heat": 2.1}], "heat_capacity_weighted_anharmonic_linewidth_percent_of_frequency": 0.14, "cubic_forces_at_classical_thermal_displacements_percent_of_harmonic": 10, "four_phonon_percent_of_heat_carrying_phonons_scattering": 1, "tunnelling_percent_of_conductivity": 1}, "measured": ["Measured on SiC (hexagonal (listed as wurtzite), P63mc): thermal conductivity 4.9 W/(cm K).", "Measured on SiC (6H, P63mc): thermal conductivity 4.9 W/(cm K) (single crystal, in the basal plane, 300 K, n-type, N impurity 1e17 per cm3, longitudinal heat flow).", "Measured on SiC (4H, P63mc): thermal conductivity 345 W/(m K) (single crystal, along c, 300 K, semi-insulating).", "Measured on SiC (4H, P63mc): thermal conductivity 4.9 W/(cm K) (very high purity, lightly n-type).", "Measured on SiC (α, P63mc): thermal conductivity 490 W/(m K) (in the basal plane).", "Measured on SiC (6H, P63mc): thermal conductivity 4.9 W/(cm K) (300 K).", "Measured on SiC (6H, P63mc): thermal conductivity 273 W/(m K) (single crystal, along c, 300 K, semi-insulating)."], "ground_state": {"method": "r²SCAN", "program": "dft", "energy_above_hull_meV_per_atom": 0, "magnetic_order": "none"}, "notes_on_the_results": {"notes": ["The conductivity would be 1% higher without four-phonon scattering, and 3% lower in the relaxation-time approximation.", "Our own correction for the longest sound waves, which phono3py's mesh samples poorly, gives 4% of the conductivity.", "By the fitted force constants, the lowest optical mode at Γ is 86 cm⁻¹, moving the atoms mostly perpendicular to c, with 71% of its kinetic energy on Si (13% on Si10 and 12% on Si5) and 29% on C; and the lowest mode of the waves that double the cell, at q = (0, 0, 3/2), is 44 cm⁻¹, moving the atoms mostly perpendicular to c, with 70% of its kinetic energy on Si (13% on Si11 and 12% on Si4) and 30% on C. A mode can be low because its atoms are heavy, so these shares needn't show which atom is held most loosely.", "A separate calculation of its harmonic spectrum, by frozen waves, found no imaginary mode at its own wavevectors."]}, "run_times": {"this_property": ["Drawing of randomly displaced supercells: 4 s on 4 vCPUs (Intel Xeon).", "r²SCAN single point, 68 runs: from 5 s (66 atoms, 9 k-points) to 21 s (66 atoms, 25 k-points) on 16 vCPUs, summing to 12 min.", "r²SCAN DFPT permittivity and Born charges with their ground state (22 atoms, 64 k-points, further k-points of its own for the field's response): 33 s on 16 vCPUs (AMD EPYC).", "phono3py and FourPhonon, phonon Boltzmann transport with three-phonon scattering and randomly sampled four-phonon processes, after a fit of force constants to given forces (22 atoms, 243 three-phonon q-points): 4.0 min on 16 vCPUs (Intel Xeon).", "Together these used 4.4 vCPU-hours."]}}